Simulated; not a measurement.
{"property": "formation energy and charge levels of a defect in a 2D semiconductor or insulator", "host": "monolayer WSe₂ (2H) under 2% biaxial tension", "formula": "WSe2", "defect": "Ta on a site of W", "symbol": "Ta_W", "series": ["Atoms on a site of W, in monolayer WSe₂ under 2% biaxial tension, with what is put in changing", "Ta_W in monolayer WSe₂, with the biaxial strain changing"], "method": "Plane-wave PAW DFT in our DFT code, on a free-standing monolayer that repeats only in its plane, with no symmetry and no vibrations. r²SCAN+rVV10 made 55 rough relaxations in a cell of 48 sites at one k-point, from different sites, remade bonds, random moves and net spins, and from the lowest neutral shapes among 120 relaxations in the learned potential PET-MAD and in another. r²SCAN+rVV10 relaxed the lowest few at each charge in the main cell of 108 sites at Γ, and HSE06, which has no dispersion here, relaxed the lowest few of those, and each charge's shape at the next. r²SCAN+rVV10 also tried HSE06's lowest. rev-vdW-DF2 relaxed only r²SCAN+rVV10's lowest, or failing that HSE06's. Each of these three functionals has its own lattice, which is strained and held. Forces were brought under 0.025 eV/Å. The charges from −2 to +2 were tried. The screened hybrid is a single point on HSE06's structure. It is r²SCAN with a share of exact exchange that follows the sheet's calculated screening, from 6% at short range to 100% at long range. Spin–orbit coupling is only in the values that name it, which are single points with any moment along the normal. Each listed charge's lowest state in the main cell was tested by our DFT code's search for lower electronic states. A charged cell is corrected to a lone defect by our own form of the dielectric-slab correction (after Komsa and others, Phys. Rev. X 4, 031044), with r²SCAN+rVV10's static polarisabilities and the far atoms' potentials.", "lab_check_and_known_error": "This kind missed its lab check for levels, sites and ionisation energies, and passed it for the type of doping. The levels were measured by tunnelling in Mo and W dichalcogenides on substrates, while these sheets are free, and are themselves uncertain by 0.1 to 0.35 eV. With spin–orbit shifts added, HSE06's one-electron levels missed 21 measured depths by 0.30 eV on average (14% of the gap, against a mark of 10%), mostly by being shallower, and ordered 87% of clearly different pairs rightly. Its charge transition levels missed 12 by 0.29 eV (15%), the screened hybrid's by 0.27 (14%), and both ordered only 55% rightly. HSE06 had the measured type of doping in 24 of 26 cases, and the site, shape or spin in 10 of 14, some of them measured on thicker crystals, and two hosts' ionisation energies missed by 3% on average. Before doubtful measurements were set aside those were 25 of 29, 10 of 15 and, for three hosts, 6%. No formation energy was checked against a measurement. In r²SCAN+rVV10, and mostly in Mo and W dichalcogenides, a cell about twice as large moved formation energies and levels by 0.02 eV on average (under 1% of the mean energy or gap), though a shallow carrier's can move by 0.2. In that functional VASP repeated 49 formation energies to 0.02 eV on average (0.7% of their mean size), and 99 levels to under 0.01 eV (0.3% of the gap). In 59 cases from across this kind, a search with three times the starts found an HSE06 state that was over 0.1 eV lower (4% of a typical gap) at 10 of 195 charges, by up to 0.85 eV, though at none in a Mo or W dichalcogenide.", "definitions": "A defect counts as named while its guests stay near their sites and no other atom leaves its own by most of a bond. Other defects of the same atoms, such as swaps, weren't searched in full. Charge transition levels are thermodynamic, between the lowest shapes and spins found at each charge, and include the weakly screened energy of charging a sheet in vacuum. Of the band gaps, only the screened hybrid's and G₀W₀'s have that energy too, so a level just beyond another method's edge (a negative depth) can be inside a free sheet's gap. The screened hybrid's depths can be a few tenths of an eV too large, as its gap is mostly wider than G₀W₀'s and lacks spin–orbit coupling. A substrate or a dielectric would narrow the gap, and make donors and acceptors shallower. A carrier spreads over the cell if its mean weight on the outer half of the atoms is over 60% of that on all. A charge that is only such a carrier isn't counted, and a method that doesn't hold a charge has no value for its levels. A defect that is positive at mid-gap acts as a donor, and one that is negative as an acceptor, while a neutral one may still be a deep trap. There two charges are given where a level lies within 0.1 eV, and a neutral defect's spread carrier counts as given up. The screening length is 2π times the in-plane polarisability. One-electron levels are Kohn–Sham eigenvalues above that method's valence band, aligned by the far atoms with no charge correction. They're among the ten bands on either side of the last filled one, less those that spread over the cell. Without spin or spin–orbit coupling each holds two electrons. HSE06's solid reservoirs have r²SCAN+rVV10's cells, which are scaled to its own minimum unless they hold layers, chains or molecules. In a limit that is rich in one of the host's elements, the monolayer sets the other's, and no further compound is considered. A method in which the monolayer is unstable against its elements has no such limits. Heights count from the bent sheet, and nearest atoms are in Å from the defect's middle, with z along the normal. Moments are Hirshfeld's. A small v is a vacancy.", "notes": ["Ta_W(+1) is counted, in r²SCAN+rVV10 and the runs that start from it, with a net spin of 0 μB.", "Ta_W(+1) has another spin within 0.05 eV in HSE06, so its spin is undecided.", "At the charge +2, HSE06 didn't hold a further hole at the defect.", "At the charge -2, r²SCAN+rVV10 didn't hold a further electron at the defect.", "In the screened hybrid the charge +1 is stable over less than 0.15 eV, which is within the method's error."], "host_values": {"lattice_constants_Å": {"HSE06": [3.353], "r²SCAN+rVV10": [3.365], "rev-vdW-DF2": [3.37]}, "bonds_in_HSE06_Å": {"W–Se": [2.54]}, "band_gap_eV": {"HSE06": 1.79, "screened hybrid": 2.29, "r²SCAN+rVV10": 1.46, "rev-vdW-DF2": 1.37, "r²SCAN+rVV10 with spin–orbit coupling": 1.17}, "valence_band_from_the_vacuum_eV": {"HSE06": -5.56, "screened hybrid": -5.84, "r²SCAN+rVV10": -5.44, "rev-vdW-DF2": -5.41, "r²SCAN+rVV10 with spin–orbit coupling": -5.17}, "static_screening_length_in_r²SCAN+rVV10_Å": 45.5, "formation_energy_eV_per_formula_unit": {"HSE06": -1.91, "r²SCAN+rVV10": -1.59, "rev-vdW-DF2": -1.45}}, "formation_energy_when_neutral_eV": {"from bcc Ta and bcc W": {"HSE06": -0.87, "r²SCAN+rVV10": -0.88, "rev-vdW-DF2": -0.71}, "on the two limits": "They are lower bounds, since a guest's own compounds with the host's elements may form first, which can raise them by several eV.", "W-rich, with Ta from bcc Ta": {"HSE06": -0.87, "r²SCAN+rVV10": -0.88, "rev-vdW-DF2": -0.71}, "Se-rich, with Ta from bcc Ta": {"HSE06": -2.77, "r²SCAN+rVV10": -2.47, "rev-vdW-DF2": -2.16}}, "charge_with_the_Fermi_level_at_mid_gap": {"HSE06": "-1", "screened hybrid": "-1", "r²SCAN+rVV10": "-1", "rev-vdW-DF2": "-1"}, "charges_stable_within_the_gap": {"HSE06": [0, -1], "screened hybrid": [1, 0, -1]}, "charge_transition_levels": [{"transition": "(+1/0)", "caution": "Some of these results are doubtful; see the notes after them.", "from_the_vacuum_eV": {"HSE06": -5.77, "screened hybrid": -5.77, "r²SCAN+rVV10": -5.68}, "above_the_valence_band_eV": {"HSE06": -0.21, "screened hybrid": 0.08, "r²SCAN+rVV10": -0.25}, "below_the_conduction_band_eV": {"HSE06": 2.0, "screened hybrid": 2.21, "r²SCAN+rVV10": 1.7}, "notes_on_the_results": {"caution": ["The defect overlaps its images, so this value depends on the cell's size. In r²SCAN+rVV10 it moves by -0.17 eV from Γ to the zone's boundary. At the charge +1, r²SCAN+rVV10 has another shape or spin than HSE06, and rev-vdW-DF2 starts from that."]}}, {"transition": "(0/-1)", "caution": "Some of these results are doubtful; see the notes after them.", "from_the_vacuum_eV": {"HSE06": -5.01, "screened hybrid": -5.01, "r²SCAN+rVV10": -4.97, "rev-vdW-DF2": -4.97, "r²SCAN+rVV10 with spin–orbit coupling": -4.79}, "above_the_valence_band_eV": {"HSE06": 0.55, "screened hybrid": 0.83, "r²SCAN+rVV10": 0.46, "rev-vdW-DF2": 0.43, "r²SCAN+rVV10 with spin–orbit coupling": 0.38}, "below_the_conduction_band_eV": {"HSE06": 1.24, "screened hybrid": 1.46, "r²SCAN+rVV10": 0.99, "rev-vdW-DF2": 0.93, "r²SCAN+rVV10 with spin–orbit coupling": 0.79}, "notes_on_the_results": {"caution": ["In r²SCAN+rVV10 with spin–orbit coupling a carrier spreads over the cell, unlike in HSE06."]}}], "agreement_of_the_methods": "HSE06, r²SCAN+rVV10 and rev-vdW-DF2 agree on the sign of the formation energy from the elements, and span 0.17 eV, or 19% of the largest. HSE06, screened hybrid, r²SCAN+rVV10 and rev-vdW-DF2 agree on its charge at mid-gap. From the vacuum, the 3 functionals' (+1/0) levels span 0.09 eV, or 5% of HSE06's gap. From the vacuum, the 4 functionals' (0/-1) levels span 0.04 eV, or 2% of HSE06's gap.", "states": [{"charge": 1, "method": "HSE06", "net_spin_μB": 2, "structure": "One Ta lies 0.05 Å sideways from a site of W, with 6 Se at 2.57 (×4) and 2.60 (×2) Å and 6 W at 3.33 (×2), 3.42 (×2) and 3.46 (×2) Å.", "largest_moments_μB": ["Ta 0.25", "W 0.24", "W 0.24", "W 0.22", "W 0.21"], "Bader_charges_e": ["Ta +1.70"], "one_electron_levels_in_the_gap_eV": {"HSE06": ["0.27: down, empty, 65% on W, 28% on Se, 7% on Ta", "0.33: down, empty, 53% on W, 33% on Se, 14% on Ta"]}, "charge_correction_eV": 0.68, "nearest_atoms": ["Ta 0.00 0.00 0.00", "Se -1.76 -1.02 1.63", "Se -1.76 -1.02 -1.63", "Se 1.68 -1.03 -1.65", "Se 1.68 -1.03 1.65", "Se -0.05 1.97 1.65", "Se -0.05 1.97 -1.65", "W 3.33 -0.02 0.00", "W 1.65 2.89 0.00", "W 1.68 -2.97 0.00", "W -1.77 -2.97 0.00", "W -3.46 -0.05 0.00", "W -1.73 2.95 0.00"], "next_states_found": [{"higher_by_eV": {"HSE06": 0.01}, "net_spin_μB": 0, "structure": "One Ta lies 0.08 Å sideways from a site of W, with 6 Se at 2.55 (×2) and 2.60 (×4) Å and 6 W at 3.29 (×2), 3.37 (×2) and 3.50 (×2) Å."}]}, {"charge": 0, "method": "HSE06", "net_spin_μB": 1, "structure": "One Ta lies 0.06 Å sideways from a site of W, with 6 Se at 2.55 (×2) and 2.59 (×4) Å and 6 W at 3.32 (×2), 3.38 (×2) and 3.47 (×2) Å.", "largest_moments_μB": ["W 0.27", "W 0.27", "Ta 0.13"], "Bader_charges_e": ["Ta +1.69"], "one_electron_levels_in_the_gap_eV": {"HSE06": ["0.45: down, empty, 57% on W, 31% on Se, 12% on Ta"], "r²SCAN+rVV10 with spin–orbit coupling": []}, "nearest_atoms": ["Ta 0.00 0.00 0.00", "Se 1.67 -0.97 1.67", "Se 1.67 -0.97 -1.67", "Se -0.06 2.01 -1.64", "Se -1.77 -0.96 -1.64", "Se -0.06 2.01 1.64", "Se -1.77 -0.96 1.64", "W 1.62 -2.89 0.00", "W 3.32 0.04 0.00", "W 1.64 2.95 0.00", "W -1.73 -2.90 0.00", "W -1.73 3.01 0.00", "W -3.47 -0.01 0.00"]}, {"charge": -1, "method": "HSE06", "net_spin_μB": 0, "structure": "One Ta lies on a site of W, with 6 Se at 2.58 Å and 6 W at 3.37 Å.", "Bader_charges_e": ["Ta +1.67"], "one_electron_levels_in_the_gap_eV": {"HSE06": ["0.01: filled, 53% on W, 36% on Se, 11% on Ta"], "r²SCAN+rVV10 with spin–orbit coupling": []}, "charge_correction_eV": 0.72, "nearest_atoms": ["Ta 0.00 0.00 0.00", "Se -1.71 -0.99 -1.65", "Se 0.00 1.97 -1.65", "Se 1.71 -0.99 -1.65", "Se -1.71 -0.99 1.66", "Se 0.00 1.97 1.66", "Se 1.71 -0.99 1.66", "W 1.69 2.92 0.00", "W 1.69 -2.92 0.00", "W -3.37 0.00 0.00", "W -1.69 -2.92 0.00", "W -1.69 2.92 0.00", "W 3.37 0.00 0.00"]}], "run_times": ["r²SCAN+rVV10 single point in our DFT code (48 atoms): 22 s on 4 vCPUs (AMD EPYC).", "r²SCAN+rVV10 rough relaxations of the search, up to eight in turn, in our DFT code, 14 runs (48 atoms): 59 to 1,228 s each on 4 vCPUs (AMD EPYC, Intel Xeon).", "relaxations with a learned potential, and not DFT (48 atoms): 7 s on one shared H100.", "relaxations with the learned potential PET-MAD, and not DFT (48 atoms): 64 s on 16 vCPUs (Intel Xeon).", "r²SCAN+rVV10 single point in our DFT code, 5 runs (108 atoms): 34 to 152 s each on 16 vCPUs (AMD EPYC, Intel Xeon).", "r²SCAN+rVV10 relaxation in our DFT code, 6 runs (108 atoms): 67 to 216 s each on 16 vCPUs (AMD EPYC, Intel Xeon).", "HSE06 single point in our DFT code (108 atoms): 14 s on one H200.", "HSE06 relaxation in our DFT code, 6 runs (108 atoms): 13 to 25 s each on one H100.", "HSE06 search for a lower electronic state in our DFT code, 4 runs (108 atoms): 43 to 99 s each on one H100.", "r²SCAN+rVV10 search for a lower electronic state in our DFT code, 3 runs (108 atoms): 566 to 2,046 s each on 16 vCPUs (Intel Xeon).", "screened hybrid single point in our DFT code (108 atoms): 32 s on one H200.", "screened hybrid single point with a search for a lower electronic state in our DFT code, 3 runs (108 atoms): 44 to 131 s each on one H100.", "rev-vdW-DF2 single point in our DFT code (108 atoms): 33 s on 16 vCPUs (AMD EPYC).", "rev-vdW-DF2 relaxation with a search for a lower electronic state in our DFT code, 3 runs (108 atoms): 49 to 1,056 s each on 16 vCPUs (AMD EPYC, Intel Xeon).", "r²SCAN+rVV10 spin–orbit single point in our DFT code (108 atoms): 16 s on one H200.", "r²SCAN+rVV10 spin–orbit single point with a search for a lower electronic state in our DFT code, 3 runs (108 atoms): 25 to 50 s each on one H100."]}